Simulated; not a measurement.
{"formula": "Mg4MnO5", "space_group": "C2/m", "property": "infrared spectrum", "method": {"name": "r²SCAN+U (U = 1.7 eV on Mn), from the harmonic vibrations at Γ and the Born charges, with those charges from Berry phases, and with the electronic permittivity in HSE06", "program": "dft", "known_error": "In our tests of r²SCAN on 200 measured infrared and Raman lines of 41 crystals, half of the frequencies were within 1.6% and nine in ten within 7%, soft ones worst, but no intensity was compared with a measurement; none of those tests was on a magnet."}, "notes": ["In our tests HSE06's electronic permittivity was 5% below the measured one in MnO, and 7 to 25% below PBEsol+U's in four oxides.", "By symmetry, the optical modes are 8Ag + 4Bg, seen in Raman spectra alone; and 5Au + 10Bu, seen in infrared spectra alone.", "Only a few kinds of bond are examined in naming a mode's motion, so it may also stretch others.", "The magnetic order has less symmetry than the atoms, and the modes are averaged over its domains, so any splitting that it causes is left out.", "The lines are at their harmonic, transverse frequencies. Stability away from Γ wasn't calculated. Intensities are areas, averaged over directions and for a mole of the formula as it's written. A relative one has the largest as 100, and is null where symmetry forbids the line. Brackets give the direction of the field that is absorbed. Only the main shares of the kinetic energy are given.", "The remaining notes are on the crystal's structure and ground state.", "In our tests on oxides of divalent Mn or Ni, the gap in r²SCAN with a U was mostly too narrow, by up to 1.8 eV.", "r²SCAN+U can choose the wrong magnetic order, or give one to a crystal that really has none."], "caution": "Some of these results are doubtful; see the notes after them.", "values": {"infrared_active_lines": 15, "strongest_line_cm-1": 381, "its_intensity_km_per_mol": 1364, "total_intensity_km_per_mol": 6194, "highest_polar_longitudinal_frequency_cm-1": 691, "lines": [{"frequency_cm-1": 175, "symmetry": "Au (∥ b)", "relative_intensity": 4, "raman_active": false, "kinetic_energy": "Mn 72%, Mg 17%"}, {"frequency_cm-1": 214, "symmetry": "Bu (⊥ b)", "relative_intensity": 4, "raman_active": false, "kinetic_energy": "Mn 58%, Mg 32%"}, {"frequency_cm-1": 244, "symmetry": "Bu (⊥ b)", "relative_intensity": 5, "raman_active": false, "kinetic_energy": "Mn 64%, Mg 26%"}, {"frequency_cm-1": 248, "symmetry": "Bg", "relative_intensity": null, "raman_active": true, "kinetic_energy": "Mg 78%, O 22%"}, {"frequency_cm-1": 260, "symmetry": "Au (∥ b)", "relative_intensity": 2, "raman_active": false, "kinetic_energy": "Mg 84%"}, {"frequency_cm-1": 270, "symmetry": "Bg", "relative_intensity": null, "raman_active": true, "kinetic_energy": "Mg 97%"}, {"frequency_cm-1": 270, "symmetry": "Ag", "relative_intensity": null, "raman_active": true, "kinetic_energy": "Mg 87%"}, {"frequency_cm-1": 317, "symmetry": "Ag", "relative_intensity": null, "raman_active": true, "kinetic_energy": "Mg 98%"}, {"frequency_cm-1": 342, "symmetry": "Au (∥ b)", "relative_intensity": 24, "raman_active": false, "kinetic_energy": "O 89%", "motion": "stretches Mg–O"}, {"frequency_cm-1": 343, "symmetry": "Bu (⊥ b)", "relative_intensity": 85, "raman_active": false, "kinetic_energy": "O 72%, Mg 25%", "motion": "stretches Mg–O"}, {"frequency_cm-1": 358, "symmetry": "Bg", "relative_intensity": null, "raman_active": true, "kinetic_energy": "O 95%", "motion": "stretches Mg–O"}, {"frequency_cm-1": 358, "symmetry": "Bu (⊥ b)", "relative_intensity": 80, "raman_active": false, "kinetic_energy": "Mg 50%, O 43%", "motion": "stretches Mg–O"}, {"frequency_cm-1": 372, "symmetry": "Bu (⊥ b)", "relative_intensity": 57, "raman_active": false, "kinetic_energy": "Mg 56%, O 39%", "motion": "stretches Mg–O"}, {"frequency_cm-1": 381, "symmetry": "Au (∥ b)", "relative_intensity": 100, "raman_active": false, "kinetic_energy": "O 71%, Mg 29%", "motion": "stretches Mg–O"}, {"frequency_cm-1": 382, "symmetry": "Ag", "relative_intensity": null, "raman_active": true, "kinetic_energy": "Mg 57%, O 43%", "motion": "stretches Mg–O"}, {"frequency_cm-1": 393, "symmetry": "Bu (⊥ b)", "relative_intensity": 23, "raman_active": false, "kinetic_energy": "O 68%, Mg 27%"}, {"frequency_cm-1": 398, "symmetry": "Au (∥ b)", "relative_intensity": 19, "raman_active": false, "kinetic_energy": "O 82%, Mg 16%", "motion": "stretches Mg–O"}, {"frequency_cm-1": 402, "symmetry": "Bg", "relative_intensity": null, "raman_active": true, "kinetic_energy": "O 80%, Mg 20%", "motion": "stretches Mg–O"}, {"frequency_cm-1": 402, "symmetry": "Ag", "relative_intensity": null, "raman_active": true, "kinetic_energy": "O 86%", "motion": "stretches Mg–O"}, {"frequency_cm-1": 416, "symmetry": "Bu (⊥ b)", "relative_intensity": 25, "raman_active": false, "kinetic_energy": "O 61%, Mg 35%", "motion": "stretches Mg–O"}, {"frequency_cm-1": 421, "symmetry": "Ag", "relative_intensity": null, "raman_active": true, "kinetic_energy": "O 61%, Mg 39%", "motion": "stretches Mg–O"}, {"frequency_cm-1": 440, "symmetry": "Bu (⊥ b)", "relative_intensity": 20, "raman_active": false, "kinetic_energy": "O 50%, Mg 47%"}, {"frequency_cm-1": 478, "symmetry": "Ag", "relative_intensity": null, "raman_active": true, "kinetic_energy": "Mg 75%, O 25%"}, {"frequency_cm-1": 535, "symmetry": "Bu (⊥ b)", "relative_intensity": 3, "raman_active": false, "kinetic_energy": "O 96%", "motion": "stretches Mg–O"}, {"frequency_cm-1": 542, "symmetry": "Ag", "relative_intensity": null, "raman_active": true, "kinetic_energy": "O 91%"}, {"frequency_cm-1": 564, "symmetry": "Bu (⊥ b)", "relative_intensity": 2, "raman_active": false, "kinetic_energy": "O 82%"}, {"frequency_cm-1": 598, "symmetry": "Ag", "relative_intensity": null, "raman_active": true, "kinetic_energy": "O 78%, Mg 22%"}]}, "structure": {"cell": {"a": 10.002, "b": 3.003, "c": 7.392, "beta": 119.58}, "sites": [["Mg", "4i", 0.2003, 0, 0.7976], ["Mg", "4i", 0.401, 0, 0.5989], ["Mn", "2a", 0, 0, 0], ["O", "2c", 0, 0, 0.5], ["O", "4i", 0.2032, 0, 0.3067], ["O", "4i", 0.395, 0, 0.1066]], "relaxed_in": "r²SCAN+U (U = 1.7 eV on Mn)", "starting_structure": "a calculated one from the Alexandria database"}, "ground_state": {"method": "r²SCAN+U", "program": "dft", "energy_above_hull_meV_per_atom": 16, "magnetic_order": "antiferromagnetic"}, "notes_on_the_results": {"notes": ["The second strongest line, at 343 cm⁻¹, is 85% as strong as the strongest, so a small error could make them change places.", "The Born charges, as means over directions and each element's atoms, are 2.03 for Mg, 2.22 for Mn and −2.07 for O."]}, "run_times": {"this_property": ["r²SCAN+U finite-difference Γ-point phonons with their ground state (20 atoms, 60 k-points, spin-polarised): 3.8 min on 16 vCPUs (AMD EPYC).", "r²SCAN+U single point with Berry-phase polarisation, 31 runs (20 atoms, 80 k-points, spin-polarised): 9 to 26 s each on 16 vCPUs (AMD EPYC), summing to 9.5 min.", "HSE06 single point (20 atoms, 18 k-points, spin-polarised): 21 s on 16 vCPUs (AMD EPYC).", "HSE06 DFPT permittivity and Born charges with their ground state (20 atoms, 18 k-points, further k-points of its own for the field's response, spin-polarised): 5.1 min on 16 vCPUs (AMD EPYC).", "Together these used 5.0 vCPU-hours."]}}